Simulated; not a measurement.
{"formula": "Ra3PbS4", "space_group": "Pmmm", "property": "relaxed structure and formation energy", "method": {"name": "r²SCAN+rVV10", "program": "dft", "known_error": "On compounds with a large volume per atom in our tests, it missed measured formation enthalpies by 0.06 eV per atom and volumes by 1.7% on average."}, "notes": ["A learned potential took the relaxation's first steps, and DFT finished it. No distortion of lower symmetry was looked for, except any that an order of spins or orbitals brings, so the crystal may be unstable against one.", "The values with spin–orbit coupling rest on a further run, with no atom moved. All the others leave it out. In our tests on four compounds of Pb, formation energies lay 0.12 eV per atom below measured enthalpies on average without the coupling, and 0.03 below with it.", "The hull is built from a list of measured and predicted phases of these elements, in the same method. Most of those were relaxed by a learned potential and then loosely by DFT, which in a few left the potential's cell as it was.", "Without spin–orbit coupling, which lowers free atoms of Tl, Pb, Bi and Po, the cohesive energy is too high.", "A label such as Ra1 counts that element's sites, in the structure's order.", "The formation energy is relative to bcc Ra, fcc Pb and orthorhombic S₈.", "Our list of phases has no other structure of this formula, so none was compared.", "Nearly all the compounds of Ra from which the hull is built are copies of like elements' compounds, so a missing competing phase is likelier than usual.", "Radium has no stable isotope, so this crystal is radioactive.", "The gap in r²SCAN+rVV10 is typically 20 to 30% too narrow, by our tests.", "With spin–orbit coupling a gap in r²SCAN+rVV10 is usually too narrow, so it needn't be nearer the real one than the gap without."], "values": {"formation_energy_eV_per_atom": -1.852, "energy_above_hull_meV_per_atom": 32, "cohesive_energy_eV_per_atom": 4.41, "band_gap_eV": 2.35, "gap_is_direct": true, "least_direct_gap_eV": 2.35, "density_g_per_cm3": 6.31, "volume_Å3_per_atom": 33.33, "magnetic_order": "none", "formation_energy_with_spin_orbit_eV_per_atom": -1.822, "band_gap_with_spin_orbit_eV": 1.85, "least_direct_gap_with_spin_orbit_eV": 1.91, "dimensions_of_bonding": 3, "is_polar": false, "nearest_neighbours_Å": {"Pb–S": 3.11, "Ra–S": 3.17}, "neighbours": {"Ra1": "6 S (2 at 3.22 and 4 at 3.32 Å) [RaS₆ octahedron, angles 86 to 94°]", "Ra2": "6 S (2 at 3.17, 2 at 3.22 and 2 at 3.26 Å) [RaS₆ octahedron]", "Pb": "6 S (4 at 3.11 and 2 at 3.22 Å) [PbS₆ octahedron, angles 86 to 94°]", "S1": "6 Ra (2 at 3.22 and 4 at 3.26 Å)", "S2": "4 Ra at 3.17 Å and 2 Pb at 3.22 Å", "S3": "2 Pb at 3.11 Å and 4 Ra (2 at 3.22 and 2 at 3.32 Å)"}, "lowest_mixture_of_other_formulas": [{"formula": "RaS", "space_group": "Fm-3m", "share_of_atoms": 0.75, "formation_energy_eV_per_atom": -2.289, "structure_is_by_analogy": true}, {"formula": "PbS", "space_group": "Fm-3m", "share_of_atoms": 0.25, "formation_energy_eV_per_atom": -0.671, "structure_is_from": "the Materials Project"}], "energy_above_that_mixture_meV_per_atom": 32}, "structure": {"cell": {"a": 4.543, "b": 6.443, "c": 9.108}, "sites": [["Ra", "1a", 0, 0, 0], ["Ra", "2t", 0.5, 0.5, 0.2568], ["Pb", "1c", 0, 0, 0.5], ["S", "1e", 0, 0.5, 0], ["S", "1g", 0, 0.5, 0.5], ["S", "2s", 0.5, 0, 0.2663]], "relaxed_in": "r²SCAN+rVV10", "before_relaxation": {"source": "a guess, made by putting other elements into another crystal's structure, with its cell estimated from like compounds, by learned potentials and a fit to DFT's volumes", "space_group": "Pmmm", "cell": {"a": 4.564, "b": 6.444, "c": 9.12}, "sites": [["Ra", "1a", 0, 0, 0], ["Ra", "2t", 0.5, 0.5, 0.2574], ["Pb", "1c", 0, 0, 0.5], ["S", "1e", 0, 0.5, 0], ["S", "1g", 0, 0.5, 0.5], ["S", "2s", 0.5, 0, 0.2685]]}}, "notes_on_the_results": {"notes": ["Through its 6 S, Ra1 shares edges with 10 Ra and 2 Pb, and corners with 2 Ra (Ra–S–Ra 180°) and 4 Pb. Through its 6 S, Ra2 shares edges with 8 Ra and 4 Pb, and corners with 6 Ra (Ra–S–Ra 177 to 180°). Through its 6 S, Pb shares edges with 10 Ra and 2 Pb, and corners with 4 Ra and 2 Pb (Pb–S–Pb 180°).", "The relaxed crystal is itself among the listed phases, one built by analogy with a form of Sr₃PbS₄.", "No moments survive from a start with parallel spins.", "The band gap is direct, at the zone-boundary point k = (0.5, 0.5, 0.5). Here k is in the reciprocal axes of the conventional cell."]}, "run_times": {"relaxation_and_ground_state": ["The learned potential PET-MAD, first guess at the structure, which DFT may not use (8 atoms): 12 s on 4 vCPUs (Intel Xeon).", "r²SCAN+rVV10 single point, 2 runs (8 atoms): 29 s (45 k-points) and 91 s (36 k-points, spin-polarised) on 4 vCPUs (Intel Xeon).", "r²SCAN+rVV10 relaxation (8 atoms, 36 k-points, 6 steps): 2.1 min on 4 vCPUs (Intel Xeon).", "r²SCAN+rVV10 relaxation (8 atoms, 140 k-points, 3 steps): 20 s on 16 vCPUs (Intel Xeon).", "r²SCAN+rVV10 single point with band energies (8 atoms, 36 k-points, bands at 80 k-points): 15 s on 16 vCPUs (Intel Xeon).", "r²SCAN+rVV10 single point with band energies, 2 runs (8 atoms, 36 k-points): 28 s (bands at 10 k-points) and 30 s (bands at 18 k-points) on 4 vCPUs (Intel Xeon).", "r²SCAN+rVV10+SOC single point with band energies, 2 runs (8 atoms, 45 k-points): 41 s (bands at 11 k-points) and 1.9 min (with a search for the band edges over many further k-points) on 16 vCPUs.", "Together these used 71 vCPU-minutes."]}}